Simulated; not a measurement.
{"formula": "LaAs3O9", "space_group": "C222_1", "property": "refractive index and optical absorption", "method": {"name": "r²SCAN by independent particles, moved to HSE06's gap, without excitons, local fields, phonons or spin–orbit coupling", "program": "dft", "known_error": "In our tests on 54 crystals with direct gaps over 1.2 eV, it missed the refractive index measured below the gap by 3% on average, while Abbe numbers were about a quarter too high, and absorption near the edge was often only half the measured."}, "notes": ["r²SCAN misplaces the f levels of La, so the transitions from or to them are unreliable.", "The remaining notes are on the crystal's structure and ground state.", "The gap in r²SCAN is typically 20 to 30% too narrow, by our tests."], "caution": "The crystal's structure or ground state is in some doubt; see the notes after the results.", "structure": {"cell": {"a": 9.034, "b": 11.713, "c": 7.653}, "sites": [["La", "4a", 0.1201, 0, 0], ["As", "4a", 0.7478, 0, 0], ["As", "8c", 0.0188, 0.3241, 0.4561], ["O", "4b", 0, 0.3879, 0.25], ["O", "8c", 0.0097, 0.1868, 0.0471], ["O", "8c", 0.1339, 0.3874, 0.9391], ["O", "8c", 0.1485, 0.025, 0.6742], ["O", "8c", 0.1716, 0.3733, 0.5411]], "relaxed_in": "r²SCAN", "starting_structure": "a guess, made by putting other elements into another crystal's structure, and relaxing or resizing it with learned potentials"}, "values": {"refractive_index_at_long_wavelengths": 1.72, "electronic_permittivity": 2.95, "refractive_index_at_589_nm": 1.74, "refractive_index_at_589_nm_by_polarisation": {"along a": 1.76, "along b": 1.76, "along c": 1.71}, "birefringence_at_long_wavelengths": 0.05, "birefringence_at_589_nm": 0.053, "abbe_number": 46, "onset_of_direct_absorption_at_1_per_μm_eV": 5.83, "onset_above_band_gap_eV": 0.6, "onset_of_direct_absorption_at_10_per_μm_eV": 6.26, "direct_absorption_at_589_nm_per_μm": 0, "efficiency_of_an_ideal_solar_cell_0.5_μm_thick_by_direct_absorption_percent": 0.0}, "ground_state": {"method": "r²SCAN", "program": "dft", "energy_above_hull_meV_per_atom": 31, "magnetic_order": "none"}, "notes_on_the_results": {"notes": ["Every transition is moved up by 1.24 eV, which makes the least direct gap 5.24 eV, as in HSE06. That is also its band gap, to within 0.02 eV.", "The transition across r²SCAN's least direct gap, at Γ, is weak: its Kane energy 2|p|²/m is 0.02 eV, as a mean over polarisations (0.00 along a, 0.05 along b and 0.01 along c). That is summed over the 2 transitions within about 0.03 eV of the lowest. The first transition at that point whose mean Kane energy is 1 eV or more lies 0.83 eV higher.", "Direct absorption that is under 1 per μm, but can still matter in a thick piece, begins at the least direct gap of 5.24 eV.", "Some polarisation reaches 1 per μm at 5.80 eV, and at 5.95 eV all of them do, a spread of 0.16 eV. By axis, it is first reached at 5.80 eV along a, 5.95 eV along b and 5.90 eV along c.", "Up to 12 eV, the mean ε₂, smoothed by 0.1 eV, has peaks of 2.6 at 7.9 eV, 2.9 at 9.1 eV and 3.3 at 10.7 eV.", "The onsets share the error of HSE06's gap. In our tests on crystals other than halides to which it gave 4 to 6 eV, HSE06 missed 14 measured band gaps by 0.4 eV on average, nearly always too narrow, and 28 edges of absorption by as much, either way.", "The remaining notes are on the crystal's structure and ground state.", "Learned potentials relaxed some other structures of this formula and put them higher, and DFT didn't calculate them, so one may still be lower."]}, "run_times": {"this_property": ["HSE06 single point with band energies (26 atoms, 3×3×3 k-mesh, bands at 5 k-points): 40 s on 16 vCPUs (AMD EPYC).", "r²SCAN single point with independent-particle optics (26 atoms, 48 k-points, 218 bands, k·p interpolation between the k-points): 2.4 min on 4 vCPUs (AMD EPYC).", "r²SCAN single point with independent-particle optics (26 atoms, 48 k-points, 1 k-point for the optics, 71 empty bands): 66 s on 4 vCPUs (AMD EPYC).", "Together these used 24 vCPU-minutes."]}}